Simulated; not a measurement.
{"material": "amorphous SiO₂/largely crystalline HfO₂ with an oxide layer of Ti", "family": "dipole layers between amorphous silica and largely crystalline hafnia", "design": {"dopant": "Ti", "codopant": null, "share": 50}, "added_cations_1e14_per_cm2": {"Ti": 7.26}, "method": "Learned potentials made this structure. NEP89 quenched the two films, and PET-MAD relaxed them, and then, with every mass set to 25 u, melted the middle of the stack at 5000 K, held it at 3200 K for 4.5 ps, cooled it to 1400 K in 9 ps and then to 100 K, and relaxed it. r²SCAN at 500 eV (PAW, Γ point, dipole correction) then relaxed it for up to 12 steps, towards 0.12 eV/Å. Atoms tagged 0 stayed where the potentials put them, and those tagged 2 moved as one body. The undoped stacks' and crystalline oxides' values were calculated beforehand in the DFT code, with the same PAW files. A threshold shift is the vacuum step of a blank, which is the same stack with a layer of HfO₂, less this stack's.", "check_against_measurements": "This method missed its check: for six elements, differences between mean shifts were 0.32 V off, where 0.25 was allowed and predicting no change gives 0.44. That supports a large change's direction, and not its size. The other quantities are unchecked. Measured with Ti alone, in other stacks: about +0.25 V for 1 nm of its oxide (Maeng et al., Applied Physics Letters 96, 082905, 2010).", "limits": "There is no silicon channel, gate metal or fixed charge, and the layer was put at the interface by hand. The potentials have no explicit long-range electrostatics. PET-MAD's energies favour large dipoles more than r²SCAN's do, so it probably exaggerates differences between layers. The slab's free faces can set its gap. The melt's height is fixed by an assumed volume for each oxide, which the added thickness mostly repeats.", "note": "This is one small glass. Its step scatters from glass to glass by 0.6 to 1.2 V, depending on the layer, so only the mean of many is a prediction. A state's shares are as the DFT code divides it among the atoms, and another division would give other shares.", "zero_of_the_shifts": "The blank only adds HfO₂ to HfO₂, which should shift nothing, yet its vacuum step lies 0.26 ± 0.05 V from that of the stack with no layer, for an unknown cause. So the zero of these shifts is unsure by about that much, and those from the blank were mostly more negative than the measured ones. This layer's mean shift is negative from the blank and positive from the stack with no layer, so the calculation doesn't show which way it moves a threshold.", "threshold_shift_of_all_cells_V": {"mean": -0.029, "standard_error": 0.062, "cells": 127, "mean_from_the_stack_with_no_layer": 0.234}, "r2SCAN": {"vacuum_step_hafnia_less_silica_eV": -1.825, "slab_gap_eV": 3.207, "highest_filled_state_shares": {"O": 0.95, "Si": 0.0, "Hf": 0.05, "Ti": 0.0}, "lowest_empty_state_shares": {"O": 0.18, "Si": 0.0, "Hf": 0.02, "Ti": 0.8}, "threshold_shift_V": 0.181, "largest_force_left_eV_per_angstrom": 0.097, "dopants": {"Ti": {"effective_coordination_number": 4.48, "oxygen_bond_angstrom": 1.867, "share_of_its_oxygens_on_Si": 0.33, "share_of_its_oxygens_on_Hf": 0.57}}, "Si_O_Si_bridges": 43, "oxygens_on_one_Si": 10, "O_O_bonds": 0}, "structure_from_the_learned_potentials": {"cell_angstrom": [10.5, 10.5, 29.0], "elements": "O Si Si O O Si Si O O Si O O Si O O O O O Si O O O O O O O O O Si O O Si O O O Si Si O O O Si O O O Si O O Si O O Si Si Si O Si O O O O Si O O Si Si Si O Si Si O O O O O O Hf O Hf Hf O O O O Hf Hf O Hf O O O O O O Hf Hf O O Hf Hf O O Hf O O Hf Hf O O O O Hf Hf O O Hf O O Hf O O O O O Hf O O Hf O Hf O Hf O O O O Hf O O O Hf O O O O Hf Ti O O Ti O Ti O Ti O Ti O Ti Ti Ti O O O O O O O O O O", "tags": "011101000001011010001111010101010000000011110111101000111001010111011001112211222121221112221211221122122221111211211122121212111222221211221121111111111111111111111111", "positions_angstrom": [[0.079, 10.281, 7.691], [8.673, 3.651, 11.445], [9.939, 5.692, 13.316], [1.242, 3.661, 9.875], [1.404, 2.57, 7.488], [6.882, 3.301, 9.131], [5.028, 10.358, 7.056], [2.867, 2.865, 5.378], [10.083, 4.404, 7.711], [9.795, 4.608, 6.1], [2.537, 8.238, 8.46], [7.262, 4.259, 11.989], [1.362, 2.436, 5.866], [8.674, 8.607, 12.026], [4.281, 0.29, 10.842], [9.0, 10.304, 5.532], [7.552, 7.032, 10.394], [5.268, 10.115, 8.635], [1.043, 3.939, 8.287], [8.203, 4.44, 5.749], [8.712, 9.193, 9.357], [2.676, 7.148, 11.815], [1.377, 1.784, 11.571], [0.876, 8.66, 10.463], [4.459, 1.349, 6.752], [9.826, 8.967, 14.429], [0.972, 0.906, 5.476], [4.482, 8.155, 10.235], [0.024, 10.211, 6.054], [2.247, 4.03, 12.504], [4.045, 9.175, 6.523], [4.873, 1.804, 10.981], [6.815, 3.069, 7.532], [0.403, 8.743, 5.533], [2.076, 5.134, 7.893], [9.358, 0.05, 8.744], [3.682, 5.298, 8.115], [0.218, 3.483, 5.339], [10.279, 6.094, 5.65], [7.656, 1.917, 5.413], [3.943, 6.782, 10.884], [5.336, 9.775, 14.243], [5.127, 6.19, 11.819], [3.659, 2.832, 10.712], [0.621, 7.326, 6.273], [3.725, 5.677, 9.711], [8.092, 4.053, 16.242], [5.118, 9.613, 10.142], [6.581, 9.526, 10.834], [2.228, 7.192, 6.062], [9.192, 9.668, 13.122], [4.264, 2.882, 6.224], [7.805, 0.562, 6.278], [8.265, 0.832, 7.823], [10.377, 1.237, 11.466], [6.028, 2.139, 9.877], [8.375, 3.429, 9.836], [6.435, 10.212, 6.273], [4.238, 3.925, 7.481], [1.118, 7.287, 11.403], [4.31, 6.599, 7.361], [0.987, 6.37, 10.046], [3.308, 7.849, 7.071], [2.131, 3.144, 11.146], [1.131, 7.729, 9.108], [9.947, 0.927, 9.941], [7.058, 3.302, 5.961], [7.893, 8.591, 10.627], [0.18, 7.002, 12.657], [5.545, 3.432, 5.344], [0.199, 7.421, 7.857], [10.397, 10.482, 12.45], [9.798, 7.403, 20.019], [0.531, 5.126, 14.386], [4.216, 3.855, 22.135], [0.334, 3.857, 23.609], [6.112, 9.103, 19.604], [3.194, 3.952, 18.075], [5.631, 5.61, 21.652], [3.102, 5.604, 21.847], [2.776, 0.353, 23.658], [7.753, 9.11, 18.419], [6.88, 2.104, 23.235], [0.713, 5.623, 19.567], [8.353, 5.605, 21.847], [6.88, 9.103, 23.236], [8.521, 5.92, 14.109], [4.486, 0.456, 19.711], [1.79, 7.384, 19.843], [8.025, 7.353, 23.659], [5.585, 3.858, 23.607], [5.629, 2.107, 21.65], [3.269, 7.354, 18.374], [1.631, 9.102, 23.237], [3.492, 5.977, 14.135], [9.796, 3.862, 20.042], [1.63, 5.603, 23.238], [4.217, 7.355, 22.136], [7.252, 5.651, 17.942], [7.063, 3.892, 19.755], [1.63, 2.104, 23.235], [0.335, 0.357, 23.609], [3.458, 7.548, 16.223], [9.468, 3.854, 22.135], [9.467, 7.356, 22.136], [0.334, 7.359, 23.611], [0.38, 2.108, 21.652], [8.436, 0.005, 16.35], [9.76, 0.282, 19.943], [8.507, 7.226, 18.473], [5.839, 5.601, 19.506], [3.103, 9.104, 21.847], [7.029, 7.25, 19.908], [8.61, 3.911, 18.341], [8.026, 0.353, 23.658], [1.802, 3.869, 19.658], [8.509, 0.54, 18.332], [4.456, 3.89, 19.921], [2.775, 7.351, 23.66], [3.102, 2.106, 21.846], [5.853, 4.643, 15.445], [8.352, 9.105, 21.847], [4.844, 8.945, 15.996], [2.776, 3.854, 23.661], [4.566, 5.654, 17.832], [9.466, 0.355, 22.134], [6.981, 0.53, 19.726], [5.856, 2.246, 19.468], [10.225, 8.945, 17.769], [4.216, 0.355, 22.134], [5.584, 0.359, 23.608], [0.382, 5.609, 21.653], [8.353, 2.106, 21.845], [5.584, 7.358, 23.611], [0.759, 9.139, 19.558], [0.381, 9.108, 21.651], [3.082, 4.261, 15.913], [8.424, 7.38, 16.362], [6.881, 5.603, 23.237], [5.631, 9.108, 21.652], [4.482, 7.256, 20.025], [7.323, 2.204, 17.884], [8.026, 3.853, 23.66], [0.746, 2.131, 19.55], [2.29, 4.671, 14.231], [2.084, 5.708, 18.018], [6.298, 1.782, 15.169], [4.402, 5.895, 15.71], [5.929, 7.074, 15.546], [6.395, 3.067, 16.325], [5.53, 1.804, 12.454], [9.309, 9.006, 16.151], [4.059, 0.13, 16.751], [6.265, 0.696, 13.714], [7.954, 0.144, 13.453], [6.584, 5.606, 10.967], [7.49, 5.821, 15.641], [3.183, 0.4, 18.321], [6.194, 4.749, 9.429], [9.736, 4.761, 11.986], [4.992, 2.877, 17.639], [9.854, 2.187, 18.086], [2.389, 9.194, 18.201], [2.327, 2.05, 18.011], [9.24, 2.264, 12.022], [9.813, 5.579, 18.121], [5.144, 8.572, 17.97], [1.772, 0.399, 19.821]]}, "structure_after_r2SCAN": {"cell_angstrom": [10.5, 10.5, 29.0], "elements": "O Si Si O O Si Si O O Si O O Si O O O O O Si O O O O O O O O O Si O O Si O O O Si Si O O O Si O O O Si O O Si O O Si Si Si O Si O O O O Si O O Si Si Si O Si Si O O O O O O Hf O Hf Hf O O O O Hf Hf O Hf O O O O O O Hf Hf O O Hf Hf O O Hf O O Hf Hf O O O O Hf Hf O O Hf O O Hf O O O O O Hf O O Hf O Hf O Hf O O O O Hf O O O Hf O O O O Hf Ti O O Ti O Ti O Ti O Ti O Ti Ti Ti O O O O O O O O O O", "tags": "011101000001011010001111010101010000000011110111101000111001010111011001112211222121221112221211221122122221111211211122121212111222221211221121111111111111111111111111", "positions_angstrom": [[0.079, 10.281, 7.691], [8.706, 3.704, 11.427], [9.899, 5.794, 13.302], [1.228, 3.669, 9.878], [1.404, 2.57, 7.488], [6.893, 3.314, 9.128], [5.028, 10.358, 7.056], [2.867, 2.865, 5.378], [10.083, 4.404, 7.711], [9.795, 4.608, 6.1], [2.537, 8.238, 8.46], [7.271, 4.234, 11.994], [1.362, 2.436, 5.866], [8.676, 8.634, 12.022], [4.312, 0.31, 10.856], [9.0, 10.304, 5.532], [7.565, 7.028, 10.396], [5.268, 10.115, 8.635], [1.043, 3.939, 8.287], [8.203, 4.44, 5.749], [8.731, 9.186, 9.355], [2.689, 7.186, 11.8], [1.446, 1.751, 11.512], [0.883, 8.69, 10.449], [4.459, 1.349, 6.752], [9.825, 9.059, 14.405], [0.972, 0.906, 5.476], [4.496, 8.168, 10.231], [0.024, 10.211, 6.054], [2.229, 4.037, 12.479], [4.045, 9.175, 6.523], [4.887, 1.832, 10.954], [6.815, 3.069, 7.532], [0.403, 8.743, 5.533], [2.076, 5.134, 7.893], [9.358, 0.05, 8.744], [3.682, 5.298, 8.115], [0.218, 3.483, 5.339], [10.279, 6.094, 5.65], [7.656, 1.917, 5.413], [3.952, 6.798, 10.874], [5.31, 9.926, 14.182], [5.125, 6.189, 11.818], [3.679, 2.861, 10.664], [0.621, 7.326, 6.273], [3.722, 5.688, 9.709], [7.991, 4.266, 16.19], [5.131, 9.624, 10.142], [6.598, 9.531, 10.817], [2.228, 7.192, 6.062], [9.184, 9.73, 13.082], [4.264, 2.882, 6.224], [7.805, 0.562, 6.278], [8.265, 0.832, 7.823], [10.422, 1.27, 11.429], [6.059, 2.132, 9.865], [8.388, 3.462, 9.825], [6.435, 10.212, 6.273], [4.238, 3.925, 7.481], [1.131, 7.333, 11.398], [4.31, 6.599, 7.361], [0.985, 6.389, 10.061], [3.308, 7.849, 7.071], [2.152, 3.145, 11.12], [1.129, 7.736, 9.107], [9.934, 0.952, 9.928], [7.058, 3.302, 5.961], [7.9, 8.587, 10.617], [0.207, 7.076, 12.672], [5.545, 3.432, 5.344], [0.199, 7.421, 7.857], [10.4, 10.527, 12.423], [9.712, 7.642, 19.958], [0.468, 5.155, 14.36], [4.138, 4.102, 22.064], [0.256, 4.105, 23.539], [6.008, 9.344, 19.521], [3.11, 4.167, 18.039], [5.553, 5.857, 21.581], [3.024, 5.852, 21.776], [2.698, 0.601, 23.587], [7.635, 9.365, 18.312], [6.802, 2.351, 23.165], [0.62, 5.854, 19.497], [8.275, 5.853, 21.776], [6.802, 9.351, 23.165], [8.486, 6.075, 14.089], [4.411, 0.685, 19.596], [1.714, 7.61, 19.782], [7.947, 7.601, 23.588], [5.507, 4.105, 23.536], [5.551, 2.355, 21.579], [3.167, 7.576, 18.303], [1.553, 9.35, 23.166], [3.359, 6.074, 14.09], [9.714, 4.111, 19.97], [1.552, 5.851, 23.167], [4.139, 7.602, 22.066], [7.156, 5.907, 17.849], [6.983, 4.142, 19.672], [1.552, 2.351, 23.164], [0.257, 0.605, 23.538], [3.326, 7.724, 16.146], [9.39, 4.102, 22.064], [9.389, 7.604, 22.065], [0.256, 7.607, 23.541], [0.302, 2.356, 21.581], [8.485, 0.265, 16.287], [9.687, 0.509, 19.859], [8.422, 7.482, 18.405], [5.762, 5.851, 19.431], [3.025, 9.351, 21.776], [6.947, 7.502, 19.831], [8.531, 4.147, 18.271], [7.948, 0.601, 23.587], [1.719, 4.096, 19.612], [8.428, 0.779, 18.268], [4.381, 4.131, 19.856], [2.697, 7.599, 23.589], [3.024, 2.354, 21.775], [5.764, 4.834, 15.386], [8.274, 9.353, 21.776], [4.702, 9.124, 15.91], [2.698, 4.101, 23.59], [4.473, 5.874, 17.763], [9.388, 0.603, 22.063], [6.908, 0.763, 19.679], [5.785, 2.478, 19.409], [10.129, 9.057, 17.728], [4.138, 0.603, 22.064], [5.506, 0.606, 23.537], [0.303, 5.857, 21.582], [8.274, 2.353, 21.775], [5.506, 7.605, 23.54], [0.68, 9.359, 19.497], [0.303, 9.355, 21.58], [3.016, 4.401, 15.893], [8.284, 7.622, 16.291], [6.803, 5.851, 23.166], [5.553, 9.355, 21.582], [4.405, 7.513, 19.943], [7.241, 2.426, 17.831], [7.948, 4.101, 23.589], [0.67, 2.354, 19.484], [2.226, 4.715, 14.201], [1.992, 5.922, 17.958], [6.265, 1.925, 15.158], [4.293, 6.07, 15.658], [5.797, 7.262, 15.484], [6.299, 3.259, 16.269], [5.516, 1.902, 12.437], [9.254, 9.202, 16.096], [3.914, 0.326, 16.632], [6.272, 0.829, 13.698], [7.945, 0.214, 13.409], [6.594, 5.601, 10.988], [7.394, 6.026, 15.608], [3.092, 0.621, 18.218], [6.186, 4.747, 9.447], [9.693, 4.883, 11.961], [4.904, 3.071, 17.586], [9.771, 2.431, 18.027], [2.279, 9.414, 18.119], [2.228, 2.275, 17.953], [9.353, 2.356, 12.005], [9.714, 5.824, 18.051], [5.041, 8.801, 17.875], [1.7, 0.623, 19.759]]}, "run_times": ["melt and quench of 2 cells with the learned potential PET-MAD, 64 runs (168 atoms): 2,288 to 5,323 s each on 4 vCPUs (AMD EPYC, Intel Xeon).", "r²SCAN relaxation, 128 runs (168 atoms): 71 to 881 s each on 16 vCPUs (AMD EPYC, Intel Xeon).", "HSE06 single point, 4 runs (168 atoms): 429 to 846 s each on 16 vCPUs (AMD EPYC, Intel Xeon)."]}